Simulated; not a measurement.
{"formula": "Mg2AsN3", "space_group": "Cmc2_1", "property": "point defect", "of": {"defect": "Tb on Mg's site"}, "method": {"name": "r²SCAN supercell at one k-point, searched from several starting structures in PBEsol, corrected for its size, and set against HSE06's band edges, with the 4f electrons of Tb held in the core, as many as Tb³⁺ has", "program": "VASP 6.6.1, with our DFT code for the band edges and the permittivity, and pydefect 0.10.1 for the correction", "known_error": "This sort of defect wasn't checked systematically, but donors' levels deeper than 0.1 eV were 0.4 eV from measured ones on average, and anion vacancies' 0.6 eV; any level at which the 4f shell of Tb gains or loses an electron is missing, and so is any charge that needs one; formation energies were 0.5 eV off for Schottky and Frenkel pairs, nearly all in halides, and a like calculation of neutral oxygen vacancies was 0.8 eV off."}, "notes": ["Charges from +1 to −1 were calculated, in a supercell of 72 atoms whose images lie 9.9 Å apart. There, at one mean-value k-point, away from Γ, VASP relaxed twelve defect structures with PBEsol, and then, with r²SCAN, the best at each charge that the defect held. A relaxation stops, often at its first step in the second functional, once it is predicted to gain under 4 meV more in the first or 8 meV in the second, and that gain is counted. One that runs out of steps may have up to 50 meV left. The size correction (after Kumagai and Oba) uses a static permittivity of 7.6 to 10.5 by axis.", "The 4f electrons of Tb are held in the core, so any band edge, level or trapping that they would bring is left out.", "This Tb has its usual valence at a charge of +1, so at −1 the last electrons may be trapped on the host's atoms beside it. Only the nearest neighbours are listed, so longer bonds may be left out. HSE06 often makes so wide a gap too narrow, by a few tenths of an eV or, in the widest, by over 2 eV, so levels may lie further from one edge or both than is given, and one just inside the true gap may be missed. The edges' error also passes into the formation energies of charged states, and of those with a shallow or localised carrier.", "The remaining notes are on the crystal's structure and ground state.", "The gap in r²SCAN is typically 20 to 30% too narrow, by our tests."], "caution": "Some of these results are doubtful; see the notes after them.", "structure": {"cell": {"a": 9.93, "b": 5.745, "c": 5.036}, "sites": [["Mg", "8b", 0.1661, 0.163, 0], ["As", "4a", 0, 0.3334, 0.5005], ["N", "4a", 0, 0.3675, 0.8674], ["N", "8b", 0.1494, 0.1884, 0.4138]], "relaxed_in": "r²SCAN", "starting_structure": "a calculated one, made by putting other elements into a structure from the Materials Project or the Crystallography Open Database and relaxing it with the learned potential PET-OMat"}, "values": {"host_band_gap_eV": 4.1, "stable_charges": null, "transition_levels": [{"charges": "+1/0", "above_valence_band_eV": null, "below_conduction_band_eV": null}], "formation_energy_with_fermi_level_at_valence_band_top_eV": {"+1": -0.7, "0": null}, "formation_energy_with_fermi_level_in_mid_gap_eV": 1.35, "growth_for_these_energies": {"chemical_potentials_from_elements_at_0_K_eV": {"Tb": -3.6, "Mg": -1.34}, "in_equilibrium_with": ["solid MgAs₄ from the Materials Project", "solid TbAs from the Materials Project", "solid Mg₃AsN from the Materials Project"]}, "unpaired_electrons_outside_4f_shells": {"+1": 0, "0": 1}}, "ground_state": {"method": "r²SCAN", "program": "our DFT code", "energy_above_hull_meV_per_atom": 0, "magnetic_order": "none"}, "notes_on_the_results": {"notes": ["Aligned by the mean electrostatic potential, HSE06's valence-band top lies 0.63 eV below r²SCAN's, and its conduction-band bottom 0.19 eV above r²SCAN's, whose gap is 3.28 eV with the supercell's settings. Unless it is said below, a deep level stays put while those edges move, so its depth changes by that edge's shift.", "At a charge of +1, it has 5 N at 2.21 to 2.63 Å, where Mg had 4 N at 2.07 to 2.13 Å. At a charge of −1, it has 5 N at 2.24 to 2.54 Å, where Mg had 4 N at 2.07 to 2.13 Å, and one N atom has moved 1.0 Å towards the defect's site.", "By these energies the crystal can't form from N₂ at 1000 K and 1 bar (−1.03 eV for N), so the growth that needs the least of that gas is taken, whether or not it is the best.", "The following capture's numbers are only for information, and aren't settled, since the energy of one of its two charges isn't. At a charge of 0 the defect can capture a hole from the valence-band top, which frees 3.70 eV. The atoms then move, by 2.3 amu^½ Å in mass-weighted distance, and give 1.43 eV to phonons, so the emission peaks at 2.27 eV. Of that relaxation, 0.20 eV is the correction for the cell's size, mostly for the ions' polarisation beyond it. The motion and its forces are only those within the cell. By the forces that set off that motion, the phonons' mean energy is 67 meV, and so the Huang–Rhys factor is 21. That makes the band 0.73 eV wide at half its height in the cold, and 0.79 eV at 300 K. The two states' parabolas cross 0.90 eV up, which is the classical barrier to capture without light. Any error in HSE06's gap passes into these energies. This capture is at the level (+1/0), 3.70 eV above the valence-band top and 0.41 eV below the conduction-band bottom. That isn't among the levels above, since the state at a charge of 0 misses being stable by 0.10 eV where it comes nearest. In that state the electron traps itself. 29% of its orbital is on one As, with 52% in all on three N nearby. The As's 4 bonds to N, of 1.74 to 1.86 Å, lengthen by between 0.05 and 0.21 Å.", "The charge 0 misses being stable by 0.10 eV. But its electron is taken to move with the conduction-band bottom from r²SCAN to HSE06, which adds 0.19 eV, while those at −1 aren't, in much the same structure. So it may be stable, and its energy and levels aren't settled. Whether a charge more negative than 0 is stable isn't known, since that turns on an energy that this method can't give.", "These numbers aren't settled, and are only for information. The charges that came out stable are +1 and −1. With the Fermi level at the valence-band top, the formation energy came out at 2.99 eV at a charge of 0 and 6.48 eV at −1. A localised carrier's energy is from an orbital of the distorted cell without it, and moves with its band edge from r²SCAN to HSE06. Counted from the valence-band top, the runs put the level (+1/−1) at 3.59 eV.", "With the Fermi level less than 0.70 eV above the valence-band top its energy is below zero, so it would form until it had pushed the Fermi level back."]}, "run_times": {"this_property": ["Our DFT code, r²SCAN single point (12 atoms, 72 k-points): 6 s on 4 vCPUs (Intel Xeon 6975P-C).", "Our DFT code, HSE06 single point with band energies (12 atoms, 36 k-points, bands at 3 k-points): 38 s on 16 vCPUs (Intel Xeon).", "Our DFT code, r²SCAN single point with band energies (12 atoms, 126 k-points, bands at 4 k-points): 8 s on 4 vCPUs (AMD EPYC 9R14).", "Our DFT code, r²SCAN DFPT Γ-point phonons, permittivity and Born charges with their ground state (12 atoms, 72 k-points, further k-points of its own for the field's response): 28 s on 16 vCPUs (AMD EPYC).", "pydefect, finite-size charge corrections, 19 runs: 2 to 3 s each on 4 vCPUs (Intel Xeon), summing to 40 s.", "Its runs, timed or not, include those on the perfect crystal, and any on an element, but not those behind its hull of competing phases."]}}